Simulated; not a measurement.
{"formula": "Cu2CdGeSe2S2", "space_group": "Fmm2", "property": "point defect", "of": {"defect": "S on Se's site"}, "method": {"name": "r²SCAN supercell at one k-point, searched from several starting structures in PBEsol, corrected for its size, and set against HSE06's band edges", "program": "VASP 6.6.1, with our DFT code for the band edges and the permittivity, and pydefect 0.10.1 for the correction"}, "notes": ["Charges from +2 to −2 were calculated, in a supercell of 48 atoms whose images lie 10.4 Å apart. There, at one mean-value k-point, away from Γ, VASP relaxed 15 defect structures with PBEsol, and then, with r²SCAN, the best at each charge that the defect held. A relaxation stops, often at its first step in the second functional, once it is predicted to gain under 4 meV more in the first or 8 meV in the second, and that gain is counted. One that runs out of steps may have up to 50 meV left. The size correction (after Kumagai and Oba) uses a static permittivity of 11.3 to 11.8 by axis, from our DFT code's perturbation theory with r²SCAN. That functional gives this crystal a direct gap of only 0.48 eV, so the permittivity is a rough one, from a coarse k-mesh that avoids the points of high symmetry.", "An electron that might trap itself beside it wasn't sought. Only the nearest neighbours are listed, so longer bonds may be left out.", "The remaining notes are on the crystal's structure and ground state.", "r²SCAN puts Cu's and Ag's filled d levels too high, so such a compound's gap is typically 0.6 to 1.1 eV too narrow, and can close."], "values": {"host_band_gap_eV": 1.22, "stable_charges": [0], "transition_levels": [], "formation_energy_with_fermi_level_at_valence_band_top_eV": {"0": 0.01}, "formation_energy_with_fermi_level_in_mid_gap_eV": 0.01, "growth_for_these_energies": {"favours_the_defect": "most", "chemical_potentials_from_elements_at_0_K_eV": {"S": -0.71, "Se": -0.48}, "in_equilibrium_with": ["the phases into which the crystal would decompose, in its place", "solid Cu₅Ge₂S₇ (structure by analogy)", "solid Cu₅Ge₂Se₇ (structure by analogy)"]}}, "structure": {"cell": {"a": 7.944, "b": 7.976, "c": 10.792}, "sites": [["Cu", "8b", 0.25, 0.25, 0], ["Cd", "4a", 0, 0, 0.228], ["Ge", "4a", 0, 0, 0.7329], ["Se", "8c", 0, 0.2324, 0.8714], ["S", "8d", 0.2248, 0, 0.6024]], "relaxed_in": "r²SCAN", "starting_structure": "a calculated one from the Open Quantum Materials Database"}, "ground_state": {"method": "r²SCAN", "program": "our DFT code", "energy_above_hull_meV_per_atom": 16, "magnetic_order": "none"}, "notes_on_the_results": {"notes": ["Aligned by the mean electrostatic potential, HSE06's valence-band top lies 0.59 eV below r²SCAN's, and its conduction-band bottom 0.14 eV above r²SCAN's, whose gap is 0.49 eV with the supercell's settings. Unless it is said below, a deep level stays put while those edges move, so its depth changes by that edge's shift.", "The defect is neutral at every Fermi level, with no level in the gap.", "At a charge of 0, it has 1 Ge at 2.27 Å, 2 Cu at 2.30 Å and 1 Cd at 2.56 Å, where Se had 1 Ge at 2.38 Å, 2 Cu at 2.43 Å and 1 Cd at 2.64 Å.", "These energies put the crystal 16 meV per atom above its competing phases of other formulas, which is within the functional's error, so it is taken as level with them, which narrows the chemical potentials' range or fixes them."], "on_the_method": {"known_error": "This sort of defect wasn't checked systematically, but donors' levels deeper than 0.1 eV were 0.4 eV from measured ones on average, and anion vacancies' 0.6 eV; formation energies were 0.5 eV off for Schottky and Frenkel pairs, nearly all in halides, and a like calculation of neutral oxygen vacancies was 0.8 eV off."}}, "run_times": {"this_property": ["Our DFT code, r²SCAN single point (8 atoms, 4×4×4 k-mesh): 10 s on 4 vCPUs (Intel Xeon).", "Our DFT code, HSE06 single point with band energies (8 atoms, 5×5×5 k-mesh, bands at 2 k-points): 1.7 min on 16 vCPUs (Intel Xeon).", "Our DFT code, r²SCAN single point with band energies (8 atoms, 5×5×5 k-mesh, bands at 4 k-points): 13 s on 4 vCPUs (Intel Xeon).", "Our DFT code, r²SCAN DFPT permittivity and Born charges with their ground state (8 atoms, 4×4×4 k-mesh): 14 min on 4 vCPUs (Intel Xeon).", "Our DFT code, r²SCAN DFPT Γ-point phonons with their ground state (8 atoms, 4×4×4 k-mesh): 67 s on 16 vCPUs (Intel Xeon).", "pydefect, finite-size charge corrections, 12 runs: 2 to 4 s each on 4 vCPUs, summing to 26 s.", "Its runs, timed or not, include those on the perfect crystal, and any on an element, but not those behind its hull of competing phases."]}}